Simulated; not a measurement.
{"formula": "Sc2Rh3O8", "space_group": "C2/m", "property": "magnetocrystalline anisotropy and orbital moments", "method": {"name": "r²SCAN with spin–orbit coupling, by second variation with a local stand-in for r²SCAN's exchange–correlation kernel in the spins' response", "program": "dft", "known_error": "On 20 ferromagnetic metals in our tests, given their measured structures and orders, it had the measured easy direction for 15 and the anisotropy constant within a factor of two for 10, but another order can reverse its sign."}, "notes": ["These values belong to the calculated collinear order, which may well not be the real one, and another order would have others.", "The finest k-mesh has 2,688 points, with 90 empty bands and a smearing of 0.1 eV.", "An element's sites are numbered as they come in the structure.", "The remaining notes are on the crystal's structure and ground state.", "Without a U, r²SCAN can turn an insulating oxide or halide with moments into a metal.", "r²SCAN can give a metal moments that are too large, or that the real one lacks, and can choose the wrong order."], "values": {"anisotropy_constant_MJ_per_m3": null}, "structure": {"cell": {"a": 10.533, "b": 5.937, "c": 5.05, "beta": 109.85}, "sites": [["Sc", "4i", 0.2746, 0, 0.8426], ["Rh", "2a", 0, 0, 0], ["Rh", "4h", 0, 0.2593, 0.5], ["O", "4i", 0.1063, 0, 0.4199], ["O", "4i", 0.3892, 0, 0.5897], ["O", "8j", 0.1226, 0.2309, 0.9064]], "relaxed_in": "r²SCAN", "starting_structure": "a calculated one from the Alexandria database"}, "ground_state": {"method": "r²SCAN", "program": "dft", "energy_above_hull_meV_per_atom": 73, "magnetic_order": "ferromagnetic"}, "notes_on_the_results": {"notes": ["None of the figures below is given as a value, since it is an oxide or a halide that comes out as a metal, which is often false and then spoils the anisotropy.", "Spin–orbit coupling is added to the collinear state by second variation. In r²SCAN the spin moments within atomic spheres are Rh1 0.08, Rh2 0.22, O1 0.05, O2 0.09 μB. The net spin moment gives μ₀M = 0.07 T.", "The easiest direction comes out as b. Spins along [1 0 −0.16] cost 0.217 meV per magnetic atom more, and along [0.19 0 1], the hardest, 0.684. The barrier between the first two is K = 0.47 MJ/m³, to within about 0.27 from the k-points and their smearing.", "Orbital moments within atomic spheres, in second variation, with the spins along b and then along [1 0 −0.16], and positive where parallel to the atom's spin: Rh1 0.005 and 0.008; Rh2 0.046 and 0.038; O1 0.007 and 0.001; O2 0.005 and 0.009 μB."]}, "run_times": {"this_property": ["r²SCAN single point with force-theorem magnetic anisotropy, 2 runs (13 atoms, 336 k-points, spin-polarised): 34 s and 4.7 min (2,688-point k-mesh for the non-self-consistent bands) on 16 vCPUs (AMD EPYC).", "pymatgen, Ewald sums of magnetic dipoles: 1 s on 4 vCPUs (Intel Xeon).", "Together these used 85 vCPU-minutes."]}}